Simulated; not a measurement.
{"formula": "TiSnS4", "space_group": "P2/m", "property": "relaxed structure and formation energy", "method": {"name": "r²SCAN+rVV10", "program": "dft", "known_error": "On layered crystals in our tests, it missed measured formation enthalpies by 0.08 eV per atom and volumes by 1.9% on average. Its competing phases and elements may have used any of our builds. Put on one zero, their energies agreed within 0.13 meV per atom in nine of ten, but about one magnetic run in fifty ended in another state."}, "notes": ["A learned potential took the relaxation's first steps, and DFT finished it. No distortion of lower symmetry was looked for, except any that an order of spins or orbitals brings, so the crystal may be unstable against one.", "The values with spin–orbit coupling rest on a further run, with no atom moved. All the others leave it out.", "The hull is built from a list of measured and predicted phases of these elements, in the same method. Most of those were relaxed by a learned potential and then loosely by DFT, which in a few left the potential's cell as it was.", "In our tests the cohesive energies of 22 transition metals missed by 0.4 eV per atom on average, and a compound carries its elements' errors in proportion.", "A label such as S1 counts that element's sites, in the structure's order.", "Our list of phases has no other structure of this formula, so none was compared."], "caution": "Some of these results are doubtful; see the notes after them.", "values": {"formation_energy_eV_per_atom": -0.945, "energy_above_hull_meV_per_atom": 73, "cohesive_energy_eV_per_atom": 4.39, "band_gap_eV": 0.0, "states_at_fermi_level_per_eV_per_atom": 0.06, "unenhanced_sommerfeld_coefficient_mJ_per_K2_per_mol_of_atoms": 0.14, "density_g_per_cm3": 3.81, "volume_Å3_per_atom": 21.44, "magnetic_order": "none", "formation_energy_with_spin_orbit_eV_per_atom": -0.943, "band_gap_with_spin_orbit_eV": 0.0, "states_at_fermi_level_with_spin_orbit_per_eV_per_atom": 0.06, "dimensions_of_bonding": 2, "is_polar": false, "nearest_neighbours_Å": {"Ti–S": 2.44, "Sn–S": 2.53}, "neighbours": {"Ti": "6 S (4 at 2.44 and 2 at 2.49 Å) [TiS₆ octahedron]", "Sn": "6 S (4 at 2.53 and 2 at 2.59 Å) [SnS₆ octahedron, angles 87 to 93°]", "S1": "1 Ti at 2.49 Å and 2 Sn at 2.53 Å", "S2": "2 Ti at 2.44 Å and 1 Sn at 2.59 Å"}, "shortest_distances_of_other_pairs_Å": {"Ti–Ti": 3.54, "Sn–Sn": 3.54, "Ti–Sn": 3.59}, "lowest_mixture_of_other_formulas": [{"formula": "SnS2", "space_group": "P-3m1", "share_of_atoms": 0.5, "formation_energy_eV_per_atom": -0.521, "structure_is_from": "the Materials Project"}, {"formula": "TiS2", "space_group": "P-3m1", "share_of_atoms": 0.5, "formation_energy_eV_per_atom": -1.515, "structure_is_from": "the Materials Project"}], "energy_above_that_mixture_meV_per_atom": 73}, "structure": {"cell": {"a": 6.24, "b": 3.535, "c": 5.831, "beta": 88.96}, "sites": [["Ti", "1a", 0, 0, 0], ["Sn", "1e", 0.5, 0.5, 0], ["S", "2m", 0.3207, 0, 0.2468], ["S", "2n", 0.1543, 0.5, 0.7594]], "relaxed_in": "r²SCAN+rVV10", "before_relaxation": {"source": "a calculated one from the Open Quantum Materials Database", "space_group": "P2/m", "cell": {"a": 6.286, "b": 3.536, "c": 7.321, "beta": 105.47}, "sites": [["Ti", "1a", 0, 0, 0], ["Sn", "1e", 0.5, 0.5, 0], ["S", "2m", 0.3853, 0, 0.2056], ["S", "2n", 0.0865, 0.5, 0.7998]]}}, "notes_on_the_results": {"notes": ["The states at the Fermi level are averaged over about 0.1 eV. Its bands overlap so little that this average may be what gives it most of them, so they and the Sommerfeld coefficient are only rough.", "The crystal's relaxation moved far from the starting structure.", "Through its 6 S, Ti shares edges with 2 Ti and 4 Sn. Through its 6 S, Sn shares edges with 4 Ti and 2 Sn.", "The strongest bonds, judged by their lengths, form layers, and the shortest contact between those is S–S at 3.61 Å.", "The formation energy is relative to ω-Ti (lower in r²SCAN+rVV10 than its usual form), grey Sn and orthorhombic S₈.", "No lower state came from starting with parallel spins.", "It has no gap, as the valence and conduction bands overlap, by at least 0.07 eV.", "With spin–orbit coupling it has no gap, as the valence and conduction bands overlap by at least 0.07 eV. Without it there is none, as they overlap by at least 0.07 eV. The two overlaps come from different k-points, so a change in them needn't all be the coupling's.", "Its bands, in r²SCAN+rVV10, touch or overlap only slightly, and that functional can close a real gap."]}, "run_times": {"relaxation_and_ground_state": ["The learned potential PET-MAD, first guess at the structure, which DFT may not use (6 atoms): 16 s on 4 vCPUs (AMD EPYC).", "r²SCAN+rVV10 single point, 4 runs (6 atoms): from 8 s (240 k-points, light settings) to 14 s (72 k-points, spin-polarised) on 4 vCPUs, summing to 43 s.", "r²SCAN+rVV10 relaxation, 3 runs (6 atoms): from 10 s (288 k-points, 6 steps) to 14 s (120 k-points, 12 steps) on 16 vCPUs, summing to 36 s.", "r²SCAN+rVV10 single point with band energies, 2 runs (6 atoms, 350 k-points): 8 s (bands at 486 k-points) and 10 s (bands at 1,606 k-points) on 16 vCPUs (AMD EPYC).", "r²SCAN+rVV10 single point with band energies, 2 runs (6 atoms, 350 k-points): 11 s (bands at 9 k-points) and 15 s (bands at 24 k-points) on 4 vCPUs (AMD EPYC).", "r²SCAN+rVV10 single point with density of states (6 atoms, 160 k-points, 1,280-point k-mesh for the density of states): 6 s on 16 vCPUs (AMD EPYC).", "r²SCAN+rVV10+SOC single point with density of states (6 atoms, 160 k-points, 1,280-point k-mesh for the density of states): 16 s on 16 vCPUs (AMD EPYC).", "r²SCAN+rVV10+SOC single point with band energies (6 atoms, 160 k-points, bands at 15 k-points): 14 s on 16 vCPUs (Intel Xeon).", "Together these used 30 vCPU-minutes."]}}